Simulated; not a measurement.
{"formula": "Y2ScS3", "space_group": "P-3m1", "property": "Bader charges", "method": {"name": "r²SCAN, with Bader's analysis of the density", "program": "our DFT code", "known_error": "In our tests on over 100 crystals, our DFT code's and VASP's mean charges of an element differed by 0.01 e in the median, and by about 0.3 e at most, in perchlorates, where our DFT code's match a calculation with all the electrons."}, "notes": ["A Bader charge is not an oxidation state: in a salt it's usually smaller, and in an alloy it also counts how the atoms share the space.", "Our own script averages the atoms' charges, and gives any maximum of the density on a bond between two like atoms of a non-metal or metalloid to those atoms.", "Electrons between the atoms, as in an electride, count as an atom's unless the density has a maximum there."], "values": {"mean_charges_e": {"Y": 1.73, "Sc": 1.62, "S": -1.69}, "mean_basin_volumes_Å3": {"Y": 15.1, "Sc": 11.1, "S": 26.1}}, "structure": {"cell": {"a": 3.835, "c": 9.396}, "sites": [["Y", "2d", "1/3", "2/3", 0.3262], ["Sc", "1a", 0, 0, 0], ["S", "1b", 0, 0, 0.5], ["S", "2d", "1/3", "2/3", 0.8473]], "relaxed_in": "r²SCAN", "starting_structure": "a calculated one from the Open Quantum Materials Database"}, "ground_state": {"method": "r²SCAN", "program": "our DFT code", "energy_above_hull_meV_per_atom": 17, "magnetic_order": "none"}, "run_times": {"this_property": ["Our DFT code, r²SCAN single point with Bader charges (6 atoms, 882 k-points): 21 s on 4 vCPUs (AMD EPYC)."]}}